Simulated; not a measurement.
{"formula": "Sb2TeSe2", "space_group": "R3m", "property": "core-level binding energy in X-ray photoemission", "of": {"line": "Te 3d5/2"}, "method": {"name": "HSE06 without the valence electrons' spin–orbit coupling, with a core electron taken out of one atom in a supercell of 45 atoms, and the valence electrons relaxed (ΔSCF)", "program": "dft", "known_error": "In our tests without moments, this calculation in HSE06 put 15 measured lines of elements past Ti too low by 0.4 to 2.8 eV, so only differences between one element's crystals should be set against measurements."}, "notes": ["The hole leaves the supercell charged. The DFT code adds 0.08 eV for its periodic images, with the electrons' permittivity of 16.6 to 30.3 that it gives in r²SCAN.", "Counted from the valence band's top, an energy tells as much of that top as of the atom's charge, and a spectrum that is counted from the Fermi level would lie higher.", "If the valence band's top is mainly of the p states of Te, spin–orbit coupling would raise it, and the energy with it, by tenths of an eV.", "The energies are the calculation's own, with no measured line to set their scale. In the supercell, the DFT code's search for a lower state of the electrons was off. Satellites, vibrations and surfaces are left out.", "The remaining notes are on the crystal's structure and ground state.", "The ground state's two gaps alone don't show whether spin–orbit coupling has inverted the bands.", "Without spin–orbit coupling, a narrow gap in r²SCAN+rVV10 of a compound of Sb, Te, Hg or Tl can be too wide as well as too narrow.", "With spin–orbit coupling a gap in r²SCAN+rVV10 is usually too narrow, unless the bands are inverted, so it needn't be nearer the real one than the gap without."], "caution": "The crystal's structure or ground state is in some doubt; see the notes after the results.", "values": {"binding_energy_from_the_valence_band_top_eV": 569.42, "counted_from": "the valence band's top"}, "structure": {"cell": {"a": 4.116, "c": 29.679}, "sites": [["Sb", "3a", 0, 0, 0], ["Sb", "3a", 0, 0, 0.2097], ["Te", "3a", 0, 0, 0.3928], ["Se", "3a", 0, 0, 0.6041], ["Se", "3a", 0, 0, 0.8258]], "relaxed_in": "r²SCAN+rVV10", "starting_structure": "a calculated one from the Materials Project"}, "ground_state": {"method": "r²SCAN+rVV10", "program": "dft", "energy_above_hull_meV_per_atom": 9, "magnetic_order": "none"}, "notes_on_the_results": {"notes": ["The same calculation in plain r²SCAN gives 572.19 eV. Part of that difference is the core's own, and alike in all of the element's crystals.", "The remaining notes are on the crystal's structure and ground state.", "Learned potentials relaxed some other structures of this formula and put them higher, and DFT didn't calculate them, so one may still be lower."]}, "run_times": {"this_property": ["HSE06 single point (5 atoms, 54 k-points): 25 s on 16 vCPUs (Intel Xeon).", "r²SCAN DFPT permittivity and Born charges with their ground state (5 atoms, 338 k-points, 3,267-point k-mesh for the density and further k-points of its own for the field's response): 82 s on 16 vCPUs (AMD EPYC).", "pydefect, image-charge correction: 1 s on 4 vCPUs (Intel Xeon).", "HSE06 ΔSCF core-level binding energy from a ground state and a spin-polarised core-hole run (45 atoms, 6 k-points): 29 min on 32 vCPUs (Intel Xeon).", "r²SCAN+rVV10 single point (5 atoms, 54 k-points): 4 s on 4 vCPUs (AMD EPYC).", "r²SCAN single point (5 atoms, 54 k-points): 12 s on 4 vCPUs (AMD EPYC).", "r²SCAN ΔSCF core-level binding energy from a ground state and a spin-polarised core-hole run (45 atoms, 6 k-points): 2.0 min on 16 vCPUs (AMD EPYC).", "Together these used 17 vCPU-hours."]}}